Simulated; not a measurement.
{"formula": "CuAuZn2", "space_group": "I4/mmm", "property": "optical response and colour of a metal", "method": {"name": "r²SCAN", "program": "dft", "known_error": "In our tests on 21 metals, its reflectance near 633 nm missed the measured one by 4 percentage points in the median, but by 19 to 28 in copper, TiN and AuAl₂, and in an earlier test by 38 in VN."}, "notes": ["The spectrum is that of independent particles, without local fields or spin–orbit coupling. The free electrons' damping isn't calculated, but taken as 0.1 eV. The transitions between bands are smeared by 0.1 eV, and their lifetimes, which would smooth peaks and dips, are left out.", "A reflectance is a flat surface's at normal incidence, and the colour is that of its mirror reflection in daylight. They and ε are means over polarisations. The film is free-standing and has that mean ε, and the sunlight is AM1.5G. The sphere is far smaller than the wavelength, and a value for a range is a mean over photon energy.", "r²SCAN puts the filled d bands of Cu and Au too high, so any transitions from them begin too low, in a true metal by some tenths of an eV.", "The lowest plasmon is taken as the first energy at which ε₁ rises through zero with an ε₂ under 2, or under 5 if that zero is sharp. The strongest peak of energy loss can lie far higher. Over 8 eV ε₁ often grazes zero, so the plasmon can be many eV wide, and another zero could have counted. Its energy hasn't been tested against measurement."], "structure": {"cell": {"a": 3.94, "c": 7.268}, "sites": [["Cu", "2a", 0, 0, 0], ["Au", "2b", 0, 0, 0.5], ["Zn", "4d", 0, 0.5, 0.25]], "relaxed_in": "r²SCAN", "starting_structure": "a calculated one from the Alexandria database"}, "values": {"unscreened_plasma_energy_of_free_electrons_eV": 9.27, "least_unscreened_plasma_energy_over_polarisations_eV": 8.99, "polarisation_of_plasmon_and_onset": "none, as they are those of the mean ε", "lowest_plasmon_eV": 11.48, "interband_onset_eV": null, "reflectance_percent": {"450 nm": 58, "550 nm": 60, "633 nm": 77, "650 nm": 82}, "permittivity_at_633_nm": {"ε1": -11, "ε2": 6.4}, "interband_ε2": {"0.5 eV": 46, "0.75 eV": 21, "1 eV": 8.4, "1.25 eV": 5.9, "1.5 eV": 4.8, "2 eV": 6.0, "3 eV": 10, "5 eV": 5.1}, "plasmonic_quality_−ε1/ε2_at_633_nm": 1.7, "colour_CIELAB": {"L*": 83, "a*": 6, "b*": 4, "C*": 8}, "sunlight_absorbed_by_an_opaque_piece_percent": 19, "daylight_through_a_10_nm_film_percent": 37, "width_of_hyperbolic_range_eV": 0.0, "absorption_of_a_small_sphere_in_water_um2_per_um3": {"400 to 700 nm": 22, "700 to 1350 nm": 1.0}, "mean_interband_ε2_from_800_to_2500_nm": 16}, "ground_state": {"method": "r²SCAN", "program": "dft", "energy_above_hull_meV_per_atom": 6, "magnetic_order": "none"}, "notes_on_the_results": {"notes": ["The free electrons' plasma energy is 9.27 eV (9.0 across c and 9.8 along c). The mean ε₁ first rises through zero at 9.17 eV, but with an ε₂ of 2.5 that is too damped to count as a plasmon. With such a loss a zero counts only if its width is under a fifth of its energy, and this one's width is more than that energy. The lowest zero that is sharp, or has little loss, is the plasmon at 11.48 eV.", "Up to 8 eV, the mean ε₂ of the transitions between bands has local peaks of 48 at 0.5 eV and 11 at 2.5 eV. It is already over 1 at 0.3 eV, the lowest energy that is looked at, so no onset is given. A clear window, in which it stays under 1 just above the plasmon, is looked for only where the plasmon lies under 5 eV.", "At 633 nm, depending on the polarisation, it reflects 78% across c and 74% along c, a contrast of 4 points.", "The absorption of a small sphere of it in water has no strong, clear peak between 0.5 and 5 eV, but rises to 98 μm² per μm³ by 5 eV. The sphere's plasmon needs ε₁ near −3.5 and a small ε₂.", "The remaining notes are on the crystal's structure and ground state.", "The crystal lies 6 meV per atom above another structure of this formula, one from Alexandria in space group I-4m2."]}, "run_times": {"this_property": ["r²SCAN single point with independent-particle optics (4 atoms, 1,024 k-points, 51 bands, k·p interpolation between the k-points): 43 s on 4 vCPUs (Intel Xeon)."]}}